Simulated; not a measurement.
{"formula": "Sc4NiPt2Zn", "space_group": "R-3m", "property": "surface energy and work function", "of": {"face": "(1 1 -2 0)", "termination": "Sc4NiPt2Zn, with Sc4NiPt2Zn at 2.30 Å beneath it as cut"}, "method": {"name": "r²SCAN on a slab", "program": "dft", "known_error": "In our r²SCAN tests, work functions were 0.2 eV too low on average and up to 0.7 (37 faces of 16 crystals), and five elements' mean surface energies within 21% of measurement; compounds' are untested."}, "notes": ["The slab has no spin, so any moment that Ni would take up at the face is left out.", "The surface stress is rough: in our test on one face of a metal, it went from 0.8 to 1.9 N/m with the mesh and the thickness.", "The cut breaks 13.3 Sc–Pt (2.79 to 2.85 Å), 13.3 Sc–Sc (3.19 to 3.35 Å), 6.6 Ni–Pt (3.27 Å), 6.6 Pt–Zn (3.25 Å), 6.6 Sc–Ni (2.80 Å) and 6.6 Sc–Zn (2.85 Å) bonds per nm², for the two new faces together.", "The slab is bare and stoichiometric. A learned potential (PET-OMat) chose its cut and starting positions, from which r²SCAN relaxed it. A reconstruction may have been missed, and no other thickness was tried.", "The values leave out spin–orbit coupling."], "structure": {"cell": {"a": 4.611, "c": 22.598}, "sites": [["Sc", "6c", 0, 0, 0.1216], ["Sc", "6c", 0, 0, 0.372], ["Ni", "3a", 0, 0, 0], ["Pt", "6c", 0, 0, 0.249], ["Zn", "3b", 0, 0, 0.5]], "relaxed_in": "r²SCAN", "starting_structure": "a calculated one from the Alexandria database", "slab": {"atoms": 40, "thickness_A": 11.5, "surface_cell": {"a": 7.99, "b": 7.99, "gamma": 109.5}}}, "values": {"surface_energy_J_per_m2": 1.33, "work_function_eV": 3.65, "tensile_surface_stress_averaged_over_directions_N_per_m": 2.0, "outer_atoms_move_out_from_slab_middle_A": {"Sc": 0.06, "Pt": -0.27, "Zn": 0.05, "Ni": -0.35}}, "ground_state": {"method": "r²SCAN", "program": "dft", "energy_above_hull_meV_per_atom": 11, "magnetic_order": "none"}, "run_times": {"this_property": ["The learned potential PET-OMat, first guess at the structure, which DFT may not use (8 atoms): 8 s on 4 vCPUs (Intel Xeon).", "The learned potential PET-OMat, screening and relaxations of candidate slabs, 3 runs (at most 96 atoms): from 43 s (1 face) to 3.5 min (15 faces) on 16 vCPUs (AMD EPYC), summing to 5.1 min.", "r²SCAN relaxation in a fixed cell, 5 runs (cell with vacuum): from 14 s (16 atoms, 64 k-points, 5 steps) to 94 s (48 atoms, 20 k-points, 5 steps) on 16 vCPUs, summing to 4.2 min.", "r²SCAN single point, 6 runs: from 48 s (40 atoms, 49 k-points, cell with vacuum) to 79 s (16 atoms, 756 k-points) on 16 vCPUs, summing to 6.8 min.", "r²SCAN single point, 4 runs: from 70 s (16 atoms, 144 k-points, cell with vacuum) to 3.1 min (8 atoms, 1,428 k-points) on 4 vCPUs (Intel Xeon), summing to 9.1 min.", "Together these used 4.9 vCPU-hours.", "These runs were for 5 cuts of its faces together."]}}